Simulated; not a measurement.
{"formula": "C11H10Br2N4", "space_group": "C2/c", "property": "Bader charges", "method": {"name": "r²SCAN+rVV10, with Bader's analysis of the density", "program": "our DFT code", "known_error": "In our tests on over 100 crystals, our DFT code's and VASP's mean charges of an element differed by 0.01 e in the median, and by about 0.3 e at most, in perchlorates, where our DFT code's match a calculation with all the electrons."}, "notes": ["Sites are numbered by element in the order of the structure's list, and are given only where an element's atoms differ by 0.05 e or more.", "A Bader charge is not an oxidation state: in a salt it's usually smaller, and in an alloy it also counts how the atoms share the space.", "Our own script averages the atoms' charges, and gives any maximum of the density on a bond between two like atoms of a non-metal or metalloid to those atoms.", "The remaining notes are on the crystal's structure and ground state.", "In a crystal of molecules, the gap in r²SCAN+rVV10 was typically 35 to 45% narrower than by G₀W₀ in our tests."], "values": {"mean_charges_e": {"C": 0.35, "H": 0.15, "N": -1.31, "Br": -0.08}, "charges_of_unlike_sites_e": {"C1": 0.77, "C2": 1.07, "C3": -0.03, "C4": 0.61, "C5": 0.0, "C6": -0.09, "H1": 0.49, "H2": 0.05, "H3": 0.06, "H4": 0.06, "H5": 0.09}, "mean_basin_volumes_Å3": {"C": 9.4, "H": 5.8, "N": 14.8, "Br": 37.0}}, "structure": {"cell": {"a": 26.564, "b": 3.938, "c": 11.923, "beta": 106.47}, "sites": [["C", "4e", 0, 0.2366, 0.25], ["C", "8f", 0.059, 0.0973, 0.9092], ["C", "8f", 0.0994, 0.1286, 0.8543], ["C", "8f", 0.1109, 0.3536, 0.0763], ["C", "8f", 0.1466, 0.2736, 0.9153], ["C", "8f", 0.1524, 0.3889, 0.0286], ["H", "8f", 0.0128, 0.0867, 0.0916], ["H", "8f", 0.033, 0.4015, 0.249], ["H", "8f", 0.0935, 0.0405, 0.7654], ["H", "8f", 0.1145, 0.4425, 0.1646], ["H", "8f", 0.1785, 0.2967, 0.8758], ["N", "8f", 0.0114, 0.0411, 0.3564], ["N", "8f", 0.0655, 0.2109, 0.019], ["Br", "8f", 0.2153, 0.4128, 0.621]], "relaxed_in": "r²SCAN+rVV10", "starting_structure": "a measured one from the Crystallography Open Database"}, "ground_state": {"method": "r²SCAN+rVV10", "program": "our DFT code", "energy_above_hull_meV_per_atom": 301, "magnetic_order": "none"}, "run_times": {"this_property": ["Our DFT code, r²SCAN+rVV10 single point with Bader charges (54 atoms, 80 k-points): 30 s on 16 vCPUs (AMD EPYC)."]}}